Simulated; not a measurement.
{"formula": "CsH", "space_group": "Fm-3m", "property": "the elastic constants, and the bulk, shear and Young's moduli", "method": {"name": "small strains, starting from the crystal as relaxed in r²SCAN", "program": "VASP 6.6.1", "run_in": "r²SCAN", "as_run": ["VASP strained the relaxed crystal, in r²SCAN."], "in_general": "The cell is strained slightly along each independent direction, its atoms are relaxed, and the elastic constants are read from the stresses, in the ground state's own method and magnetic order. The moduli are Hill's means for a dense polycrystal at 0 K. They say how a perfect crystal gives at first, and nothing of when it yields or breaks. Our DFT code, VASP or ABINIT gives the forces and stresses, and our own scripts fit the constants to them. Outside our DFT code they also relax the atoms, and they correct VASP's stress for its cutoff."}, "notes": ["VASP strained the relaxed crystal, in r²SCAN."], "structure": {"cell": {"a": 6.376}, "sites": [["Cs", "4a", 0, 0, 0], ["H", "4b", 0.5, 0.5, 0.5]], "relaxed_in": "r²SCAN", "starting_structure": "a measured one from the Crystallography Open Database"}, "values": {"bulk_modulus_in_GPa": 10, "shear_modulus_in_GPa": 7, "Young's_modulus_in_GPa": 16}, "notes_on_the_results": {"notes": ["Elastic constants in GPa (atoms relaxed under strains of about 1%): C₁₁ = 24.7, C₁₂ = 2.2, C₄₄ = 4.6.", "A polycrystal, by Hill's mean: bulk modulus 9.7 GPa, shear modulus 6.6 GPa, Young's modulus 16.2 GPa, Poisson's ratio 0.22."]}, "run_times": {"this_calculation": ["The learned potential PET-OMat, finite-difference Hessian to precondition DFT's relaxation, 2 runs (2 atoms): 1 s each on 4 vCPUs (AMD EPYC).", "VASP, r²SCAN relaxation in a fixed cell for the elastic constants, 2 runs (2 atoms, 7×7×7 k-mesh, 1 step): 28 s each on 4 vCPUs (AMD EPYC).", "Together these used 3.9 vCPU-minutes."]}}